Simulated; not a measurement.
{"formula": "Nb3S5", "space_group": "P1", "property": "band gap", "method": {"name": "HSE06, without phonons or spin–orbit coupling", "program": "dft", "known_error": "In our tests HSE06 closed several narrow gaps, of up to 0.3 eV, and an optical one of 0.75 eV. A zero can also be false where the real crystal has a lower symmetry."}, "notes": ["The calculation keeps the crystal's symmetry, so it could miss a gap that needs orbitals or charges to order, or atoms to pair."], "caution": "The crystal's structure or ground state is in some doubt; see the notes after the results.", "structure": {"cell": {"a": 5.837, "b": 7.149, "c": 7.919, "alpha": 108, "beta": 97.22, "gamma": 105.68}, "sites": [["Nb", "1a", 0, 0, 0], ["Nb", "1a", 0.075, 0.3157, 0.7797], ["Nb", "1a", 0.198, 0.3944, 0.4002], ["Nb", "1a", 0.4053, 0.7923, 0.7971], ["Nb", "1a", 0.5998, 0.1948, 0.193], ["Nb", "1a", 0.8028, 0.5901, 0.5963], ["S", "1a", 0.0359, 0.6514, 0.9101], ["S", "1a", 0.1036, 0.9505, 0.6919], ["S", "1a", 0.2344, 0.0425, 0.2971], ["S", "1a", 0.3025, 0.3557, 0.0935], ["S", "1a", 0.4516, 0.4376, 0.7014], ["S", "1a", 0.5009, 0.7467, 0.495], ["S", "1a", 0.6345, 0.8435, 0.0995], ["S", "1a", 0.7029, 0.1535, 0.8903], ["S", "1a", 0.8197, 0.2239, 0.4875], ["S", "1a", 0.9032, 0.5509, 0.2964]], "relaxed_in": "r²SCAN", "starting_structure": "a calculated one from the Materials Project"}, "values": {"band_gap_eV": 0.0}, "ground_state": {"method": "r²SCAN", "program": "dft", "energy_above_hull_meV_per_atom": 0, "band_gap_eV": 0.0, "magnetic_order": "none"}, "notes_on_the_results": {"notes": ["The bands touch, cross or nearly do, so any gap is under 0.05 eV.", "The band edges aren't followed once the gap has closed, so how far the bands overlap or have crossed is unknown.", "The remaining notes are on the crystal's structure and ground state.", "The ground state's bands, in r²SCAN, touch or overlap only slightly, and that functional can close a real gap."]}, "run_times": {"this_property": ["HSE06 single point with band energies (16 atoms, 60 k-points, bands at 8 k-points): 1.9 min on 32 vCPUs (AMD EPYC).", "HSE06 single point (16 atoms, 60 k-points): 2.7 min on 32 vCPUs (AMD EPYC).", "Together these used 2.5 vCPU-hours."]}}